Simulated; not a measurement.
{"formula": "Fe4(PO4)3", "space_group": "C2/c", "property": "effective masses", "method": {"name": "r²SCAN+U without spin–orbit coupling or phonons, as the bare bands' conductivity masses, averaged over each edge's carriers at 300 K", "program": "The DFT code and BoltzTraP2 26.3.1"}, "notes": ["A carrier's mass is the harmonic mean over directions.", "The distance to the next band is the least at one k-point, among the states within 0.1 eV of the edge.", "The moments are held in their order, which a real crystal may have lost at 300 K. Another order, even of nearly the same energy, can halve or double a heavy mass.", "Values are capped at 50 mₑ. A heavier mass is only rough, and the interpolation's noise can make it far too light.", "These masses can depend strongly on the U, and with the same U two codes differed by a quarter in one of our tests. Real carriers in such a crystal may hop as small polarons, which are left out.", "The remaining notes are on the crystal's structure and ground state.", "In our tests on oxides, the gap in r²SCAN with a U missed measured ones by 0.5 eV on average, and was about as often too wide as too narrow.", "r²SCAN+U can choose the wrong magnetic order, or give one to a crystal that really has none."], "caution": "Some of these results are doubtful; see the notes after them.", "values": {"electron_mass_mₑ": "over 50", "electron_masses_by_direction_mₑ": {"along c": 19, "along b": "over 50", "normal to the bc plane": "over 50"}, "electron_density_of_states_mass_mₑ": 17, "effective_density_of_conduction_states_at_300_K_per_cm3": 1.7e+21, "distance_to_the_next_conduction_band_of_its_spin_eV": 0.0, "hole_mass_mₑ": "over 50", "hole_masses_by_direction_mₑ": {"at 6° from c": "over 50", "at 6° from the normal to the bc plane": "over 50", "along b": "over 50"}, "hole_density_of_states_mass_mₑ": 22, "effective_density_of_valence_states_at_300_K_per_cm3": 2.6e+21, "distance_to_the_next_valence_band_of_its_spin_eV": 0.0}, "structure": {"cell": {"a": 12.143, "b": 12.539, "c": 6.526, "beta": 114.83}, "sites": [["Fe", "4e", 0, 0.0039, 0.25], ["Fe", "4e", 0, 0.2593, 0.25], ["Fe", "8f", 0.2165, 0.3434, 0.1176], ["P", "4e", 0, 0.7872, 0.25], ["P", "8f", 0.2386, 0.3887, 0.6258], ["O", "8f", 0.0435, 0.2811, 0.9633], ["O", "8f", 0.0984, 0.1318, 0.7539], ["O", "8f", 0.1238, 0.1142, 0.3242], ["O", "8f", 0.1661, 0.3368, 0.3927], ["O", "8f", 0.1983, 0.5015, 0.6336], ["O", "8f", 0.2228, 0.3186, 0.8076]], "relaxed_in": "r²SCAN+U (U = 2.5 eV on Fe)", "starting_structure": "a calculated one from the Materials Project"}, "ground_state": {"method": "r²SCAN+U", "program": "dft", "energy_above_hull_meV_per_atom": 19, "magnetic_order": "antiferromagnetic"}, "notes_on_the_results": {"notes": ["Electrons: 18.7 mₑ along c, 620 along b and 1200 normal to the bc plane, with a harmonic mean of 54. Their density-of-states mass, with all bands and valleys, is 16.7 mₑ. At the edge's own wavevector, the next band of its spin lies 0.01 eV higher. Among the states within 0.1 eV of the edge, that vertical distance falls to zero.", "Holes: 53 mₑ at 6° from c, 400 at 6° from the normal to the bc plane and 720 along b, with a harmonic mean of 130. Their density-of-states mass, with all bands and valleys, is 22.0 mₑ. Two bands of one spin meet at the edge, to within 5 meV.", "The gap of these bands, 0.42 eV, is well under HSE06's, 0.92, but HSE06 can overstate the gaps of such compounds, so either may be the nearer.", "The real crystal may be a metal, without these band edges.", "The magnetic cell is twice as large as the crystal's primitive cell. That folds the bands, so the next band can be the same one, brought from another wavevector."], "on_the_method": {"known_error": "We have no test on magnets or on bands as narrow as its electrons' and holes', whose masses depend strongly on the functional and the U, and whose real carriers often hop as small polarons."}}, "run_times": {"this_property": ["r²SCAN+U single point with band energies, 6 runs (76 atoms, 112 k-points, spin-polarised): from 1.9 min (bands at 40 k-points) to 12 min (bands at 160 k-points) on 16 vCPUs, summing to 31 min.", "BoltzTraP2, band interpolation and Boltzmann transport (76 atoms, 12 bands, 24 irreducible k-points): 3 s on 4 vCPUs (Intel Xeon).", "Together these used 8.2 vCPU-hours."]}}